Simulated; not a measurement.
{"formula": "BaNi2V2O8", "space_group": "R-3", "property": "surface energy and band edges", "of": {"face": "(0 1 -1 2)", "termination": "O, with Ni at 0.41 Å beneath it as cut"}, "method": {"name": "r²SCAN+U (U = 2.4 eV on Ni and 1 eV on V) on a slab, with HSE06 for the band edges that are marked so", "program": "dft", "known_error": "Magnets with a gap are untested, and on ten faces of other crystals ionisation energies were on average 0.8 eV too low in r²SCAN and 0.4 eV off in HSE06, and up to 1.7 and 1.1 too low. No slab in those tests had a U."}, "notes": ["The slab was started in the crystal's magnetic order, and no other was tried at the face.", "The band edges are the crystal's own, and leave out the face's states in the gap.", "The moments are sizes, for each element's outermost atoms, however deep those lie. Each is within a sphere whose radius is about 0.4 of its atom's shortest bond, so a change in that bond at the face changes the value by that alone.", "The cut breaks 9.9 Ba–O (2.93 to 3.06 Å) and 9.9 Ni–O (2.06 Å) bonds per nm², for the two new faces together.", "With a U, the d or f electrons at a face may have several states, and no other was sought.", "The slab is bare and stoichiometric. A learned potential (PET-OMat) chose its cut and starting positions, from which r²SCAN+U relaxed it, with its middle held. A reconstruction may have been missed.", "The remaining notes are on the crystal's structure and ground state.", "In our tests on oxides of divalent Mn or Ni, the gap in r²SCAN with a U was mostly too narrow, by up to 1.8 eV.", "r²SCAN+U can choose the wrong magnetic order, or give one to a crystal that really has none."], "values": {"surface_energy_J_per_m2": 0.73, "ionisation_energy_eV": 6.85, "electron_affinity_eV": 3.7, "ionisation_energy_hse06_eV": 7.46, "electron_affinity_hse06_eV": 3.25, "gap_at_face_eV": 3.01, "filled_surface_states_above_valence_top_eV": 0.14, "tensile_surface_stress_averaged_over_directions_N_per_m": 0.4, "outer_atoms_move_out_from_slab_middle_A": {"O": -0.02}, "moment_within_spheres_of_topmost_atoms_μB": {"Ni": 1.61}, "their_moment_within_spheres_in_the_crystal_μB": {"Ni": 1.68}}, "structure": {"cell": {"a": 5.021, "c": 22.638}, "sites": [["Ba", "3a", 0, 0, 0], ["Ni", "6c", 0, 0, 0.1694], ["V", "6c", 0, 0, 0.425], ["O", "6c", 0, 0, 0.3516], ["O", "18f", 0.0028, 0.3449, 0.781]], "relaxed_in": "r²SCAN+U (U = 2.4 eV on Ni and 1 eV on V)", "starting_structure": "a measured one from the Crystallography Open Database", "slab": {"atoms": 65, "thickness_A": 20.3, "surface_cell": {"a": 5.02, "b": 8.08, "gamma": 90.0}}}, "ground_state": {"method": "r²SCAN+U", "program": "dft", "energy_above_hull_meV_per_atom": 0, "magnetic_order": "antiferromagnetic"}, "run_times": {"this_property": ["The learned potential PET-OMat, first guess at the structure, which DFT may not use (13 atoms): 7 s on 4 vCPUs (AMD EPYC).", "The learned potential PET-OMat, screening and relaxations of candidate slabs, 4 runs: from 1.7 min (at most 96 atoms, 1 face) to 6.5 min (at most 96 atoms, 13 faces) on 16 vCPUs (AMD EPYC), summing to 14 min.", "r²SCAN+U relaxation in a fixed cell, 8 runs (8 k-points, spin-polarised, cell with vacuum): from 38 s (39 atoms, 5 steps) to 2.8 min (78 atoms, 7 steps) on 16 vCPUs, summing to 15 min.", "r²SCAN+U single point, 13 runs (spin-polarised): from 22 s (39 atoms, 6 k-points, cell with vacuum) to 2.1 min (78 atoms, 12 k-points, cell with vacuum) on 16 vCPUs (AMD EPYC), summing to 13 min.", "r²SCAN+U single point, 2 runs (13 atoms, spin-polarised): 26 s (64 k-points) and 35 s (72 k-points) on 4 vCPUs (AMD EPYC).", "r²SCAN+U single point with band energies, 4 runs (spin-polarised, cell with vacuum): from 2.9 min (65 atoms, 12 k-points, bands at 29 k-points) to 5.0 min (78 atoms, 12 k-points, bands at 29 k-points) on 16 vCPUs (AMD EPYC), summing to 17 min.", "r²SCAN+U single point with band energies, 2 runs (13 atoms, bands at 1 k-point, spin-polarised): 12 s (32 k-points) and 20 s (49 k-points) on 4 vCPUs (AMD EPYC).", "HSE06 single point with band energies (13 atoms, 32 k-points, bands at 3 k-points, spin-polarised): 44 s on 16 vCPUs (AMD EPYC).", "HSE06 single point, 4 runs (6 k-points, spin-polarised, cell with vacuum): from 2.6 min (39 atoms) to 5.6 min (52 atoms) on 16 vCPUs (AMD EPYC), summing to 16 min.", "Together these used 20 vCPU-hours.", "These runs were for 4 cuts of its faces together."]}}